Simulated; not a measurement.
{"material": "amorphous SiO₂/largely crystalline HfO₂ with an oxide layer of Sc", "family": "dipole layers between amorphous silica and largely crystalline hafnia", "design": {"dopant": "Sc", "codopant": null, "share": 50}, "added_cations_1e14_per_cm2": {"Sc": 7.26}, "method": "Learned potentials made this structure. NEP89 quenched the two films, and PET-MAD relaxed them, and then, with every mass set to 25 u, melted the middle of the stack at 5000 K, held it at 3200 K for 4.5 ps, cooled it to 1400 K in 9 ps and then to 100 K, and relaxed it. r²SCAN at 500 eV (PAW, Γ point, dipole correction) then relaxed it for up to 12 steps, towards 0.12 eV/Å. Atoms tagged 0 stayed where the potentials put them, and those tagged 2 moved as one body. The undoped stacks' and crystalline oxides' values were calculated beforehand in the DFT code, with the same PAW files. A threshold shift is the vacuum step of a blank, which is the same stack with a layer of HfO₂, less this stack's.", "check_against_measurements": "This method missed its check: for six elements, differences between mean shifts were 0.32 V off, where 0.25 was allowed and predicting no change gives 0.44. That supports a large change's direction, and not its size. The other quantities are unchecked. Measured with Sc alone, in other stacks: −0.05 V for a whole film of its oxide, with fixed charge taken out (Adachi et al., ECS Transactions 11(4), 157, 2007).", "limits": "There is no silicon channel, gate metal or fixed charge, and the layer was put at the interface by hand. The potentials have no explicit long-range electrostatics. PET-MAD's energies favour large dipoles more than r²SCAN's do, so it probably exaggerates differences between layers. The slab's free faces can set its gap. The melt's height is fixed by an assumed volume for each oxide, which the added thickness mostly repeats.", "note": "This is one small glass. Its step scatters from glass to glass by 0.6 to 1.2 V, depending on the layer, so only the mean of many is a prediction. A state's shares are as the DFT code divides it among the atoms, and another division would give other shares.", "zero_of_the_shifts": "The blank only adds HfO₂ to HfO₂, which should shift nothing, yet its vacuum step lies 0.26 ± 0.05 V from that of the stack with no layer, for an unknown cause. So the zero of these shifts is unsure by about that much, and those from the blank were mostly more negative than the measured ones. This layer's mean shift is negative from the blank and positive from the stack with no layer, so the calculation doesn't show which way it moves a threshold.", "threshold_shift_of_all_cells_V": {"mean": -0.062, "standard_error": 0.065, "cells": 127, "mean_from_the_stack_with_no_layer": 0.209}, "r2SCAN": {"vacuum_step_hafnia_less_silica_eV": -0.591, "slab_gap_eV": 3.336, "highest_filled_state_shares": {"Si": 0.0, "O": 0.94, "Hf": 0.06, "Sc": 0.0}, "lowest_empty_state_shares": {"Si": 0.0, "O": 0.39, "Hf": 0.61, "Sc": 0.0}, "threshold_shift_V": -0.569, "largest_force_left_eV_per_angstrom": 0.056, "dopants": {"Sc": {"effective_coordination_number": 4.23, "oxygen_bond_angstrom": 2.032, "share_of_its_oxygens_on_Si": 0.54, "share_of_its_oxygens_on_Hf": 0.5}}, "Si_O_Si_bridges": 41, "oxygens_on_one_Si": 14, "O_O_bonds": 0}, "structure_from_the_learned_potentials": {"cell_angstrom": [10.5, 10.5, 29.0], "elements": "Si Si O O Si O Si O Si Si O O O O O O Si O O Si O O Si O O O O O Si O O O O Si O O Si Si O O Si O Si Si O O Si Si O O O O O O Si O O O O O O O Si O O Si O Si Si O O Si O O O O O O Hf O Hf O O O Hf O O O O O O O Hf O O Hf O O O Hf O Hf Hf Hf Hf O Hf O Hf Hf O Hf O O O O O Hf O O Hf Hf O O Hf Hf O O O O O O O O O Hf Hf O O O Hf O Hf Hf O Sc Sc O O O O O O O Sc Sc O O Sc O Sc O Sc Sc", "tags": "01010000111000011101111001001111111001100001110001010110001110011110111022211112211121111122122211112122122121122121211221212111121112221121111211111111111111111111", "positions_angstrom": [[4.026, 0.804, 6.145], [9.43, 3.631, 10.646], [7.85, 9.579, 5.299], [7.652, 6.478, 10.125], [6.425, 9.243, 6.056], [7.815, 1.216, 8.512], [9.622, 6.257, 5.974], [5.628, 2.714, 8.792], [4.555, 8.064, 10.878], [1.486, 1.76, 11.17], [1.221, 5.999, 12.34], [0.784, 2.546, 5.454], [5.471, 4.987, 5.505], [0.204, 5.222, 5.273], [9.85, 6.064, 7.592], [5.332, 7.669, 9.47], [6.925, 2.077, 9.538], [1.819, 9.693, 9.167], [6.724, 6.075, 7.566], [6.361, 6.408, 9.124], [10.112, 4.325, 9.427], [3.621, 3.936, 10.393], [0.712, 6.798, 13.753], [9.876, 7.841, 5.627], [8.093, 5.905, 5.464], [8.62, 7.346, 12.298], [2.8, 4.302, 5.393], [1.184, 4.244, 7.466], [7.927, 6.037, 11.711], [6.435, 1.226, 10.83], [1.455, 6.067, 9.512], [2.034, 1.734, 9.627], [7.513, 2.597, 12.948], [4.601, 3.974, 9.144], [5.614, 5.125, 9.765], [3.598, 0.368, 7.678], [8.024, 10.09, 8.422], [1.821, 6.642, 10.989], [7.535, 10.456, 12.899], [4.524, 2.376, 5.989], [1.084, 0.961, 5.757], [5.212, 10.276, 5.672], [9.383, 9.387, 5.868], [2.278, 1.402, 15.622], [9.953, 1.829, 14.167], [2.643, 2.043, 12.248], [1.238, 4.073, 5.854], [2.177, 0.593, 8.467], [4.113, 4.438, 7.646], [5.198, 0.916, 13.058], [6.049, 7.687, 5.658], [1.198, 8.12, 11.069], [2.629, 0.649, 5.276], [8.187, 9.498, 9.889], [6.734, 1.322, 12.431], [6.734, 9.429, 7.658], [9.28, 9.691, 7.474], [1.032, 0.646, 7.345], [8.008, 3.116, 10.142], [0.074, 2.627, 11.319], [1.137, 0.172, 11.548], [10.432, 10.447, 5.175], [4.257, 4.004, 6.088], [10.448, 7.712, 16.626], [9.009, 4.741, 11.8], [1.934, 9.478, 10.738], [2.057, 6.921, 14.704], [0.467, 5.274, 8.486], [3.987, 2.071, 13.187], [6.571, 5.679, 12.545], [3.476, 1.966, 14.705], [6.55, 6.152, 5.971], [5.474, 9.69, 23.013], [7.939, 8.271, 21.67], [2.924, 9.814, 23.126], [7.243, 8.414, 14.844], [8.858, 3.788, 15.601], [0.166, 0.935, 21.049], [3.376, 5.854, 16.049], [10.447, 9.841, 23.169], [9.775, 1.267, 22.816], [4.504, 9.874, 18.739], [0.192, 8.117, 21.062], [7.542, 6.37, 19.746], [9.542, 4.604, 22.683], [3.075, 7.757, 17.084], [9.344, 10.366, 15.683], [5.392, 6.347, 16.262], [4.418, 8.601, 14.599], [0.1, 4.711, 20.964], [3.035, 6.471, 23.054], [7.963, 4.419, 21.499], [3.133, 0.88, 18.964], [0.539, 2.93, 22.963], [8.408, 6.296, 23.144], [6.695, 9.875, 21.443], [7.354, 10.479, 19.637], [0.298, 8.378, 13.705], [5.372, 4.665, 20.972], [4.97, 4.072, 18.934], [5.503, 1.215, 21.207], [6.589, 6.696, 17.918], [4.178, 8.153, 22.564], [1.868, 2.926, 21.437], [3.651, 7.991, 19.148], [2.691, 8.18, 21.15], [1.58, 9.877, 21.52], [8.063, 1.371, 17.588], [4.23, 0.967, 22.817], [8.746, 4.516, 19.406], [9.842, 6.168, 18.646], [9.6, 7.946, 22.721], [0.348, 6.356, 23.025], [5.234, 8.261, 20.813], [2.769, 4.718, 21.209], [8.813, 2.625, 19.984], [5.756, 1.657, 23.825], [6.202, 0.419, 18.001], [1.425, 5.274, 16.651], [8.626, 2.876, 23.525], [6.904, 6.245, 21.626], [9.893, 5.526, 16.455], [8.014, 0.786, 22.095], [2.872, 0.918, 17.036], [4.298, 4.854, 22.718], [9.585, 1.965, 16.341], [4.775, 6.358, 18.875], [0.183, 1.421, 17.98], [4.98, 2.023, 18.653], [3.454, 2.931, 22.887], [5.96, 0.394, 16.078], [9.937, 3.87, 17.786], [9.481, 9.316, 18.461], [5.527, 6.683, 23.0], [2.708, 1.062, 21.295], [1.662, 6.381, 21.456], [8.551, 8.662, 16.478], [6.875, 8.686, 17.665], [5.986, 4.21, 23.504], [1.916, 9.746, 19.411], [9.252, 0.837, 19.235], [3.649, 4.298, 17.406], [0.32, 7.846, 18.615], [6.816, 2.724, 22.585], [1.675, 0.057, 14.899], [5.775, 6.918, 14.362], [4.625, 5.011, 12.058], [3.49, 6.773, 11.158], [8.13, 6.563, 16.604], [10.162, 5.722, 14.38], [1.947, 6.8, 19.377], [1.212, 2.573, 15.928], [3.551, 9.349, 10.987], [2.338, 2.769, 19.413], [9.094, 3.532, 13.703], [10.32, 10.339, 13.987], [5.704, 8.238, 11.986], [4.84, 3.342, 12.859], [2.611, 8.722, 15.363], [6.808, 4.436, 18.357], [1.527, 3.561, 17.694], [4.208, 5.685, 14.072], [7.622, 8.879, 11.617], [5.95, 9.9, 14.482]]}, "structure_after_r2SCAN": {"cell_angstrom": [10.5, 10.5, 29.0], "elements": "Si Si O O Si O Si O Si Si O O O O O O Si O O Si O O Si O O O O O Si O O O O Si O O Si Si O O Si O Si Si O O Si Si O O O O O O Si O O O O O O O Si O O Si O Si Si O O Si O O O O O O Hf O Hf O O O Hf O O O O O O O Hf O O Hf O O O Hf O Hf Hf Hf Hf O Hf O Hf Hf O Hf O O O O O Hf O O Hf Hf O O Hf Hf O O O O O O O O O Hf Hf O O O Hf O Hf Hf O Sc Sc O O O O O O O Sc Sc O O Sc O Sc O Sc Sc", "tags": "01010000111000011101111001001111111001100001110001010110001110011110111022211112211121111122122211112122122121122121211221212111121112221121111211111111111111111111", "positions_angstrom": [[4.026, 0.804, 6.145], [9.424, 3.559, 10.622], [7.85, 9.579, 5.299], [7.637, 6.426, 10.164], [6.425, 9.243, 6.056], [7.815, 1.216, 8.512], [9.622, 6.257, 5.974], [5.628, 2.714, 8.792], [4.557, 7.959, 10.878], [1.424, 1.617, 11.191], [1.268, 5.669, 12.139], [0.784, 2.546, 5.454], [5.471, 4.987, 5.505], [0.204, 5.222, 5.273], [9.85, 6.064, 7.592], [5.349, 7.621, 9.461], [6.904, 2.045, 9.537], [1.843, 9.65, 9.118], [6.724, 6.075, 7.566], [6.36, 6.351, 9.134], [10.169, 4.335, 9.489], [3.564, 3.876, 10.336], [0.802, 6.239, 13.657], [9.876, 7.841, 5.627], [8.093, 5.905, 5.464], [8.672, 7.183, 12.296], [2.8, 4.302, 5.393], [1.184, 4.244, 7.466], [7.946, 5.879, 11.742], [6.412, 1.111, 10.756], [1.542, 6.071, 9.388], [1.972, 1.68, 9.652], [7.542, 2.276, 12.895], [4.583, 3.943, 9.129], [5.604, 5.072, 9.758], [3.598, 0.368, 7.678], [8.024, 10.09, 8.422], [1.881, 6.505, 10.914], [7.471, 10.156, 12.771], [4.524, 2.376, 5.989], [1.084, 0.961, 5.757], [5.212, 10.276, 5.672], [9.383, 9.387, 5.868], [2.383, 0.824, 15.424], [10.011, 1.244, 13.983], [2.591, 1.871, 12.258], [1.238, 4.073, 5.854], [2.177, 0.593, 8.467], [4.113, 4.438, 7.646], [5.16, 0.573, 12.954], [6.049, 7.687, 5.658], [1.235, 7.979, 11.039], [2.629, 0.649, 5.276], [8.244, 9.468, 9.861], [6.693, 1.05, 12.365], [6.734, 9.429, 7.658], [9.28, 9.691, 7.474], [1.032, 0.646, 7.345], [7.994, 3.102, 10.091], [0.014, 2.501, 11.329], [1.086, 0.009, 11.492], [10.432, 10.447, 5.175], [4.257, 4.004, 6.088], [10.479, 7.039, 16.414], [8.988, 4.58, 11.82], [1.937, 9.351, 10.674], [2.136, 6.239, 14.591], [0.467, 5.274, 8.486], [4.012, 1.783, 13.101], [6.57, 5.492, 12.505], [3.536, 1.655, 14.635], [6.55, 6.152, 5.971], [5.444, 8.86, 22.798], [7.91, 7.44, 21.456], [2.894, 8.983, 22.912], [7.224, 7.946, 14.697], [8.944, 3.158, 15.447], [0.134, 0.117, 20.834], [3.391, 5.217, 15.932], [10.417, 9.011, 22.954], [9.746, 0.436, 22.602], [4.475, 9.112, 18.578], [0.168, 7.288, 20.853], [7.581, 5.577, 19.561], [9.513, 3.774, 22.469], [3.051, 7.082, 16.926], [9.515, 9.699, 15.469], [5.407, 5.678, 16.161], [4.395, 8.003, 14.483], [0.055, 3.91, 20.731], [3.005, 5.641, 22.839], [7.934, 3.588, 21.285], [3.078, 0.086, 18.722], [0.509, 2.1, 22.748], [8.379, 5.466, 22.929], [6.665, 9.045, 21.228], [7.328, 9.694, 19.439], [0.542, 7.843, 13.695], [5.352, 3.85, 20.745], [5.023, 3.312, 18.698], [5.474, 0.384, 20.993], [6.666, 5.999, 17.746], [4.149, 7.323, 22.35], [1.839, 2.096, 21.222], [3.653, 7.206, 18.961], [2.662, 7.35, 20.936], [1.55, 9.046, 21.305], [8.058, 0.544, 17.346], [4.201, 0.136, 22.602], [8.787, 3.741, 19.216], [9.85, 5.45, 18.406], [9.571, 7.115, 22.506], [0.319, 5.526, 22.81], [5.212, 7.443, 20.608], [2.739, 3.888, 20.995], [8.776, 1.837, 19.746], [5.726, 0.827, 23.61], [6.165, -0.347, 17.796], [1.431, 4.62, 16.485], [8.596, 2.046, 23.31], [6.875, 5.415, 21.412], [9.91, 4.853, 16.295], [7.984, -0.044, 21.881], [2.913, 0.108, 16.772], [4.268, 4.024, 22.504], [9.614, 1.263, 16.181], [4.821, 5.614, 18.672], [0.153, 0.602, 17.784], [4.94, 1.265, 18.457], [3.425, 2.1, 22.673], [5.858, -0.231, 15.886], [9.977, 3.13, 17.616], [9.472, 8.538, 18.261], [5.497, 5.852, 22.786], [2.679, 0.232, 21.081], [1.632, 5.55, 21.241], [8.599, 8.046, 16.293], [6.873, 7.988, 17.467], [5.957, 3.379, 23.29], [1.87, 8.91, 19.179], [9.216, 0.041, 19.037], [3.639, 3.586, 17.239], [0.376, 7.124, 18.39], [6.786, 1.893, 22.371], [1.866, -0.442, 14.528], [5.835, 6.417, 14.377], [4.626, 4.74, 12.025], [3.53, 6.656, 11.144], [8.143, 5.943, 16.344], [10.243, 5.133, 14.202], [1.953, 5.97, 19.165], [1.242, 1.889, 15.828], [3.545, 9.238, 10.956], [2.278, 1.95, 19.202], [9.241, 3.017, 13.563], [10.466, 9.813, 13.764], [5.703, 8.142, 11.972], [4.925, 2.961, 12.611], [2.565, 8.122, 15.179], [6.849, 3.69, 18.115], [1.567, 2.939, 17.551], [4.255, 5.154, 13.96], [7.625, 8.635, 11.475], [5.881, 9.375, 14.229]]}, "run_times": ["melt and quench of 2 cells with the learned potential PET-MAD, 64 runs (164 atoms): 3,988 to 5,623 s each on 4 vCPUs (AMD EPYC).", "r²SCAN relaxation, 127 runs (164 atoms): 100 to 1,087 s each on 16 vCPUs (AMD EPYC, Intel Xeon).", "HSE06 single point, 4 runs (164 atoms): 388 to 533 s each on 16 vCPUs (AMD EPYC)."]}